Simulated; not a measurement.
{"formula": "CaHf2Rh3", "space_group": "P4/mmm", "property": "relaxed structure and formation energy", "method": {"name": "r²SCAN", "program": "dft", "known_error": "On alloys and other crystals with few anions or none in our tests, it missed measured formation enthalpies by 0.05 eV per atom and volumes by 1.5% on average. Its competing phases and elements may have used one too. Put on one zero, their energies agreed within 0.13 meV per atom in nine of ten, but about one magnetic run in fifty ended in another state."}, "notes": ["A learned potential took the relaxation's first steps, and DFT finished it. No distortion of lower symmetry was looked for, except any that an order of spins or orbitals brings, so the crystal may be unstable against one.", "The values with spin–orbit coupling rest on a further run, with no atom moved. All the others leave it out.", "The hull is built from a list of measured and predicted phases of these elements, in the same method. Most of those were relaxed by a learned potential and then loosely by DFT, which in a few left the potential's cell as it was.", "In our tests the cohesive energies of 22 transition metals missed by 0.4 eV per atom on average, and a compound carries its elements' errors in proportion.", "The states at the Fermi level are averaged over about 0.1 eV.", "A label such as Rh1 counts that element's sites, in the structure's order.", "The formation energy is relative to fcc Ca, hcp Hf and fcc Rh.", "Our list of phases has no other structure of this formula, so none was compared."], "structure": {"cell": {"a": 3.243, "c": 10.481}, "sites": [["Ca", "1a", 0, 0, 0], ["Hf", "2g", 0, 0, 0.3387], ["Rh", "1d", 0.5, 0.5, 0.5], ["Rh", "2h", 0.5, 0.5, 0.2042]], "relaxed_in": "r²SCAN", "before_relaxation": {"source": "a calculated one from the Open Quantum Materials Database", "space_group": "P4/mmm", "cell": {"a": 3.255, "c": 10.499}, "sites": [["Ca", "1a", 0, 0, 0], ["Hf", "2g", 0, 0, 0.3391], ["Rh", "1d", 0.5, 0.5, 0.5], ["Rh", "2h", 0.5, 0.5, 0.2036]]}}, "values": {"formation_energy_eV_per_atom": -0.843, "energy_above_hull_meV_per_atom": 0, "cohesive_energy_eV_per_atom": 6.03, "band_gap_eV": 0.0, "states_at_fermi_level_per_eV_per_atom": 0.51, "unenhanced_sommerfeld_coefficient_mJ_per_K2_per_mol_of_atoms": 1.2, "density_g_per_cm3": 10.63, "volume_Å3_per_atom": 18.37, "magnetic_order": "none", "formation_energy_with_spin_orbit_eV_per_atom": -0.846, "band_gap_with_spin_orbit_eV": 0.0, "states_at_fermi_level_with_spin_orbit_per_eV_per_atom": 0.52, "dimensions_of_bonding": 3, "is_polar": false, "nearest_neighbours_Å": {"Hf–Rh": 2.69, "Ca–Rh": 3.14}, "neighbours": {"Ca": "8 Rh at 3.14 Å and 4 Ca at 3.24 Å", "Hf": "8 Rh (4 at 2.69 and 4 at 2.85 Å) and 5 Hf (4 at 3.24 and 1 at 3.38 Å)", "Rh1": "8 Hf at 2.85 Å and 6 Rh (2 at 3.10 and 4 at 3.24 Å)", "Rh2": "4 Hf at 2.69 Å, 5 Rh (1 at 3.10 and 4 at 3.24 Å) and 4 Ca at 3.14 Å"}, "shortest_distances_of_other_pairs_Å": {"Ca–Hf": 3.55}, "lowest_mixture_of_other_formulas": [{"formula": "CaHfRh2", "space_group": "P4/mmm", "share_of_atoms": 0.667, "formation_energy_eV_per_atom": -0.776, "structure_is_from": "OQMD"}, {"formula": "HfRh", "space_group": "Cmcm", "share_of_atoms": 0.333, "formation_energy_eV_per_atom": -0.946, "structure_is_by_analogy": true}], "energy_above_that_mixture_meV_per_atom": -11}, "notes_on_the_results": {"notes": ["The relaxed crystal is itself among the listed phases, one from OQMD.", "No lower state came from starting with parallel or opposed spins."]}, "run_times": {"relaxation_and_ground_state": ["The learned potential PET-MAD, first guess at the structure, which DFT may not use (6 atoms): 10 s on 4 vCPUs (Intel Xeon).", "r²SCAN single point, 10 runs: from 8 s (6 atoms, 288 k-points, light settings) to 40 s (12 atoms, 144 k-points, spin-polarised, light settings) on 4 vCPUs (AMD EPYC), summing to 3.7 min.", "r²SCAN relaxation (6 atoms, 384 k-points, 5 steps): 19 s on 4 vCPUs (AMD EPYC).", "r²SCAN relaxation (6 atoms, 768 k-points, 4 steps): 9 s on 16 vCPUs (AMD EPYC).", "r²SCAN single point with band energies (6 atoms, 392 k-points, bands at 196 k-points): 22 s on 4 vCPUs (AMD EPYC).", "r²SCAN single point with density of states (6 atoms, 243 k-points, 1,944-point k-mesh for the density of states): 10 s on 4 vCPUs (AMD EPYC).", "r²SCAN+SOC single point with density of states (6 atoms, 243 k-points, 1,944-point k-mesh for the density of states): 18 s on 16 vCPUs (AMD EPYC).", "Together these used 26 vCPU-minutes."]}}